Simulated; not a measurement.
{"series": "the reactions of one O vacancy (at O99, a vacancy of O) in a stack of HfO₂/SiO₂ on Si₀.₇₅Ge₀.₂₅(001), by the reagent", "what_changes": "the reagent", "about": "These values are gathered from the members' own records, and the series may have further members that aren't given here. A pair of members is compared in the methods that have both. The methods disagree on it if two put it in opposite orders, each by more than any stated margin, and it's otherwise too close to tell if one is within that margin. Signs are counted likewise. A percentage is null where the mean size is within the margin. Agreement between methods doesn't show that they're right.", "quantities": [{"quantity": "the barrier from the start, in eV", "methods_and_checks": [{"for": ["H that leaves"], "about": "Plane-wave PAW DFT, with waves that fade out about a cutoff of 510 eV and end at 561, the one k-point (¼, ¼, ¼) and 0.01 eV of Gaussian smearing. A learned potential proposed each route, and r²SCAN and HSE06 each relaxed its ends and its elastic band, unless a member's note says otherwise. The other hybrids are single points on HSE06's path, and the other functionals on r²SCAN's. Each member has its own lowest route, so the partner atoms can differ, as well as what the series changes. A route has a start and an end. Each is this route's own local minimum, with the reactants or the products side by side, and their lowest form can lie well under it. Against 10 measured activation energies of H₂'s reaction with dangling bonds and of the H's loss, with zero-point terms, HSE06 was 0.35 eV off on average (16% of their size). That missed our marks, but beat predicting no change between like cases. The others' mean misses were: HISS 0.36 eV (17%), r²SCAN 0.39 eV (18%). At the Si and Ge of a channel, its barriers counted from H₂ in the gas were on average 0.33 eV too low (21%), and its energies to free an H atom 0.48 eV too high (18%). Some of the measured barriers count from H₂ dissolved in the oxide, which could move that first error by 0.1 eV (6%) either way. Those are all in Si, SiGe, SiC or SiO₂, and no other material's, passivant's or step's energy was checked."}, {"for": ["HF", "H₂", "H₂O", "H₂S", "NH₃"], "about": "Plane-wave PAW DFT, with waves that fade out about a cutoff of 510 eV and end at 561, the one k-point (¼, ¼, ¼) and 0.01 eV of Gaussian smearing. A learned potential proposed each route, and r²SCAN and HSE06 each relaxed its ends and its elastic band, unless a member's note says otherwise. The other hybrids are single points on HSE06's path, and the other functionals on r²SCAN's. Each member has its own lowest route, so the partner atoms can differ, as well as what the series changes. A route has a start and an end. Each is this route's own local minimum, with the reactants or the products side by side, and their lowest form can lie well under it. A site alone was relaxed once from the clean stack's structure, with no search for lower forms. Against 10 measured activation energies of H₂'s reaction with dangling bonds and of the H's loss, with zero-point terms, HSE06 was 0.35 eV off on average (16% of their size). That missed our marks, but beat predicting no change between like cases. The others' mean misses were: HISS 0.36 eV (17%), r²SCAN 0.39 eV (18%). At the Si and Ge of a channel, its barriers counted from H₂ in the gas were on average 0.33 eV too low (21%), and its energies to free an H atom 0.48 eV too high (18%). Some of the measured barriers count from H₂ dissolved in the oxide, which could move that first error by 0.1 eV (6%) either way. Those are all in Si, SiGe, SiC or SiO₂, and no other material's, passivant's or step's energy was checked."}], "members": [{"member": "H that leaves", "note": "The step is Si–H–Si → Si–Si + H on a nearby anion, in a cell of charge +1. In r²SCAN another route's end, with the products placed otherwise, lies 0.06 eV under this one's, so the barrier from there is that much higher.", "HSE06": 2.2, "HISS": 2.42, "r²SCAN": 2.24}, {"member": "HF", "note": "The step is Si–Si + HF → Si–F + H–Si.", "HSE06": 1.31, "HISS": 1.41, "r²SCAN": 1.15, "r²SCAN+rVV10": 1.17, "RPBE": 1.06}, {"member": "H₂", "note": "The step is Si–Si + H₂ → Si–H + H–Si.", "HSE06": 2.41, "HISS": 2.55, "r²SCAN": 2.37, "r²SCAN+rVV10": 2.37, "RPBE": 2.43}, {"member": "H₂O", "note": "The step is Si–Si + H₂O → Si–OH + H–Si. In HSE06 the molecule starts bonded to Hf140, 1.45 eV under the separated parts, so the barrier from the start includes freeing it from there.", "HSE06": 3.3, "HISS": 3.52, "r²SCAN": 3.2, "r²SCAN+rVV10": 3.21, "RPBE": 3.08}, {"member": "H₂S", "note": "The step is Si–Si + H₂S → Si–SH + H–Si. In HSE06 and r²SCAN the program warned that an end may lie above its minimum, which would make the barrier from it too low. In HSE06 the path passes a well of at least 0.81 eV, so it is more than one step, and only one of its tops was climbed. In HSE06 the path dips at least 0.75 eV under its end on that side of the top, so the barrier from that dip is higher. In r²SCAN the path passes a well of at least 1.08 eV, so it is more than one step, and only one of its tops was climbed. In r²SCAN the path dips at least 0.80 eV under its end on that side of the top, so the barrier from that dip is higher.", "HSE06": 2.01, "HISS": 2.18, "r²SCAN": 1.69, "r²SCAN+rVV10": 1.67, "RPBE": 1.64}, {"member": "NH₃", "note": "The step is Si–Si + NH₃ → Si–NH₂ + H–Si. In HSE06 the molecule starts bonded to Hf140, 1.68 eV under the separated parts, so the barrier from the start includes freeing it from there.", "HSE06": 3.82, "HISS": 4.03, "r²SCAN": 3.75, "r²SCAN+rVV10": 3.76, "RPBE": 3.77}], "agreement": {"margin": 0.05, "all methods": {"on_each_member's_sign": {"agree": 6, "disagree": 0}, "on_each_pair's_order": {"agree": 15, "disagree": 0}}, "HISS against HSE06": {"on_each_member's_sign": {"agree": 6, "disagree": 0}, "on_each_pair's_order": {"agree": 15, "disagree": 0}, "mean_difference": 0.177, "mean_absolute_difference_as_percent_of_the_mean_size": 7.0, "mean_absolute_difference_in_changes_between_members_as_percent_of_their_mean_size": 5.3}, "r²SCAN against HSE06": {"on_each_member's_sign": {"agree": 6, "disagree": 0}, "on_each_pair's_order": {"agree": 15, "disagree": 0}, "mean_difference": -0.108, "mean_absolute_difference_as_percent_of_the_mean_size": 4.9, "mean_absolute_difference_in_changes_between_members_as_percent_of_their_mean_size": 13.2}, "r²SCAN+rVV10 against HSE06": {"on_each_member's_sign": {"agree": 5, "disagree": 0}, "on_each_pair's_order": {"agree": 10, "disagree": 0}, "mean_difference": -0.134, "mean_absolute_difference_as_percent_of_the_mean_size": 5.2, "mean_absolute_difference_in_changes_between_members_as_percent_of_their_mean_size": 10.8}, "RPBE against HSE06": {"on_each_member's_sign": {"agree": 5, "disagree": 0}, "on_each_pair's_order": {"agree": 10, "disagree": 0}, "mean_difference": -0.174, "mean_absolute_difference_as_percent_of_the_mean_size": 7.1, "mean_absolute_difference_in_changes_between_members_as_percent_of_their_mean_size": 15.5}}}, {"quantity": "the reverse barrier, in eV", "methods_and_checks": [{"for": ["H that leaves"], "about": "Plane-wave PAW DFT, with waves that fade out about a cutoff of 510 eV and end at 561, the one k-point (¼, ¼, ¼) and 0.01 eV of Gaussian smearing. A learned potential proposed each route, and r²SCAN and HSE06 each relaxed its ends and its elastic band, unless a member's note says otherwise. The other hybrids are single points on HSE06's path, and the other functionals on r²SCAN's. Each member has its own lowest route, so the partner atoms can differ, as well as what the series changes. A route has a start and an end. Each is this route's own local minimum, with the reactants or the products side by side, and their lowest form can lie well under it. Against 10 measured activation energies of H₂'s reaction with dangling bonds and of the H's loss, with zero-point terms, HSE06 was 0.35 eV off on average (16% of their size). That missed our marks, but beat predicting no change between like cases. The others' mean misses were: HISS 0.36 eV (17%), r²SCAN 0.39 eV (18%). At the Si and Ge of a channel, its barriers counted from H₂ in the gas were on average 0.33 eV too low (21%), and its energies to free an H atom 0.48 eV too high (18%). Some of the measured barriers count from H₂ dissolved in the oxide, which could move that first error by 0.1 eV (6%) either way. Those are all in Si, SiGe, SiC or SiO₂, and no other material's, passivant's or step's energy was checked."}, {"for": ["HF", "H₂", "H₂O", "H₂S", "NH₃"], "about": "Plane-wave PAW DFT, with waves that fade out about a cutoff of 510 eV and end at 561, the one k-point (¼, ¼, ¼) and 0.01 eV of Gaussian smearing. A learned potential proposed each route, and r²SCAN and HSE06 each relaxed its ends and its elastic band, unless a member's note says otherwise. The other hybrids are single points on HSE06's path, and the other functionals on r²SCAN's. Each member has its own lowest route, so the partner atoms can differ, as well as what the series changes. A route has a start and an end. Each is this route's own local minimum, with the reactants or the products side by side, and their lowest form can lie well under it. A site alone was relaxed once from the clean stack's structure, with no search for lower forms. Against 10 measured activation energies of H₂'s reaction with dangling bonds and of the H's loss, with zero-point terms, HSE06 was 0.35 eV off on average (16% of their size). That missed our marks, but beat predicting no change between like cases. The others' mean misses were: HISS 0.36 eV (17%), r²SCAN 0.39 eV (18%). At the Si and Ge of a channel, its barriers counted from H₂ in the gas were on average 0.33 eV too low (21%), and its energies to free an H atom 0.48 eV too high (18%). Some of the measured barriers count from H₂ dissolved in the oxide, which could move that first error by 0.1 eV (6%) either way. Those are all in Si, SiGe, SiC or SiO₂, and no other material's, passivant's or step's energy was checked."}], "members": [{"member": "H that leaves", "note": "The step is Si–H–Si → Si–Si + H on a nearby anion, in a cell of charge +1. In r²SCAN another route's end, with the products placed otherwise, lies 0.06 eV under this one's, so the barrier from there is that much higher.", "HSE06": 1.44, "HISS": 1.55, "r²SCAN": 1.33}, {"member": "HF", "note": "The step is Si–Si + HF → Si–F + H–Si.", "HSE06": 1.76, "HISS": 1.91, "r²SCAN": 1.69, "r²SCAN+rVV10": 1.67, "RPBE": 1.58}, {"member": "H₂", "note": "The step is Si–Si + H₂ → Si–H + H–Si.", "HSE06": 1.66, "HISS": 1.86, "r²SCAN": 1.56, "r²SCAN+rVV10": 1.55, "RPBE": 1.47}, {"member": "H₂O", "note": "The step is Si–Si + H₂O → Si–OH + H–Si. In HSE06 the molecule starts bonded to Hf140, 1.45 eV under the separated parts, so the barrier from the start includes freeing it from there.", "HSE06": 1.69, "HISS": 1.91, "r²SCAN": 1.67, "r²SCAN+rVV10": 1.65, "RPBE": 1.46}, {"member": "H₂S", "note": "The step is Si–Si + H₂S → Si–SH + H–Si. In HSE06 and r²SCAN the program warned that an end may lie above its minimum, which would make the barrier from it too low. In HSE06 the path passes a well of at least 0.81 eV, so it is more than one step, and only one of its tops was climbed. In HSE06 the path dips at least 0.75 eV under its end on that side of the top, so the barrier from that dip is higher. In r²SCAN the path passes a well of at least 1.08 eV, so it is more than one step, and only one of its tops was climbed. In r²SCAN the path dips at least 0.80 eV under its end on that side of the top, so the barrier from that dip is higher.", "HSE06": 0.55, "HISS": 0.71, "r²SCAN": 0.24, "r²SCAN+rVV10": 0.2, "RPBE": 0.03}, {"member": "NH₃", "note": "The step is Si–Si + NH₃ → Si–NH₂ + H–Si. In HSE06 the molecule starts bonded to Hf140, 1.68 eV under the separated parts, so the barrier from the start includes freeing it from there.", "HSE06": 1.36, "HISS": 1.55, "r²SCAN": 1.35, "r²SCAN+rVV10": 1.34, "RPBE": 1.23}], "agreement": {"margin": 0.05, "all methods": {"on_each_member's_sign": {"agree": 5, "disagree": 0, "too_close_to_tell": 1}, "on_each_pair's_order": {"agree": 11, "disagree": 0, "too_close_to_tell": 4}}, "HISS against HSE06": {"on_each_member's_sign": {"agree": 6, "disagree": 0}, "on_each_pair's_order": {"agree": 11, "disagree": 0, "too_close_to_tell": 4}, "mean_difference": 0.172, "mean_absolute_difference_as_percent_of_the_mean_size": 12.2, "mean_absolute_difference_in_changes_between_members_as_percent_of_their_mean_size": 10.1}, "r²SCAN against HSE06": {"on_each_member's_sign": {"agree": 6, "disagree": 0}, "on_each_pair's_order": {"agree": 12, "disagree": 0, "too_close_to_tell": 3}, "mean_difference": -0.103, "mean_absolute_difference_as_percent_of_the_mean_size": 7.3, "mean_absolute_difference_in_changes_between_members_as_percent_of_their_mean_size": 24.8}, "r²SCAN+rVV10 against HSE06": {"on_each_member's_sign": {"agree": 5, "disagree": 0}, "on_each_pair's_order": {"agree": 8, "disagree": 0, "too_close_to_tell": 2}, "mean_difference": -0.122, "mean_absolute_difference_as_percent_of_the_mean_size": 8.7, "mean_absolute_difference_in_changes_between_members_as_percent_of_their_mean_size": 26.5}, "RPBE against HSE06": {"on_each_member's_sign": {"agree": 4, "disagree": 0, "too_close_to_tell": 1}, "on_each_pair's_order": {"agree": 9, "disagree": 0, "too_close_to_tell": 1}, "mean_difference": -0.25, "mean_absolute_difference_as_percent_of_the_mean_size": 17.8, "mean_absolute_difference_in_changes_between_members_as_percent_of_their_mean_size": 30.2}}}, {"quantity": "the reaction energy, in eV", "methods_and_checks": [{"for": ["H that leaves"], "about": "Plane-wave PAW DFT, with waves that fade out about a cutoff of 510 eV and end at 561, the one k-point (¼, ¼, ¼) and 0.01 eV of Gaussian smearing. A learned potential proposed each route, and r²SCAN and HSE06 each relaxed its ends and its elastic band, unless a member's note says otherwise. The other hybrids are single points on HSE06's path, and the other functionals on r²SCAN's. Each member has its own lowest route, so the partner atoms can differ, as well as what the series changes. A route has a start and an end. Each is this route's own local minimum, with the reactants or the products side by side, and their lowest form can lie well under it. Against 10 measured activation energies of H₂'s reaction with dangling bonds and of the H's loss, with zero-point terms, HSE06 was 0.35 eV off on average (16% of their size). That missed our marks, but beat predicting no change between like cases. The others' mean misses were: HISS 0.36 eV (17%), r²SCAN 0.39 eV (18%). At the Si and Ge of a channel, its barriers counted from H₂ in the gas were on average 0.33 eV too low (21%), and its energies to free an H atom 0.48 eV too high (18%). Some of the measured barriers count from H₂ dissolved in the oxide, which could move that first error by 0.1 eV (6%) either way. Those are all in Si, SiGe, SiC or SiO₂, and no other material's, passivant's or step's energy was checked."}, {"for": ["HF", "H₂", "H₂O", "H₂S", "NH₃"], "about": "Plane-wave PAW DFT, with waves that fade out about a cutoff of 510 eV and end at 561, the one k-point (¼, ¼, ¼) and 0.01 eV of Gaussian smearing. A learned potential proposed each route, and r²SCAN and HSE06 each relaxed its ends and its elastic band, unless a member's note says otherwise. The other hybrids are single points on HSE06's path, and the other functionals on r²SCAN's. Each member has its own lowest route, so the partner atoms can differ, as well as what the series changes. A route has a start and an end. Each is this route's own local minimum, with the reactants or the products side by side, and their lowest form can lie well under it. A site alone was relaxed once from the clean stack's structure, with no search for lower forms. Against 10 measured activation energies of H₂'s reaction with dangling bonds and of the H's loss, with zero-point terms, HSE06 was 0.35 eV off on average (16% of their size). That missed our marks, but beat predicting no change between like cases. The others' mean misses were: HISS 0.36 eV (17%), r²SCAN 0.39 eV (18%). At the Si and Ge of a channel, its barriers counted from H₂ in the gas were on average 0.33 eV too low (21%), and its energies to free an H atom 0.48 eV too high (18%). Some of the measured barriers count from H₂ dissolved in the oxide, which could move that first error by 0.1 eV (6%) either way. Those are all in Si, SiGe, SiC or SiO₂, and no other material's, passivant's or step's energy was checked."}], "members": [{"member": "H that leaves", "note": "The step is Si–H–Si → Si–Si + H on a nearby anion, in a cell of charge +1. In r²SCAN another route's end, with the products placed otherwise, lies 0.06 eV under this one's, so the barrier from there is that much higher.", "HSE06": 0.76, "HISS": 0.86, "r²SCAN": 0.9}, {"member": "HF", "note": "The step is Si–Si + HF → Si–F + H–Si.", "HSE06": -0.45, "HISS": -0.5, "r²SCAN": -0.54, "r²SCAN+rVV10": -0.51, "RPBE": -0.52}, {"member": "H₂", "note": "The step is Si–Si + H₂ → Si–H + H–Si.", "HSE06": 0.75, "HISS": 0.69, "r²SCAN": 0.81, "r²SCAN+rVV10": 0.83, "RPBE": 0.96}, {"member": "H₂O", "note": "The step is Si–Si + H₂O → Si–OH + H–Si. In HSE06 the molecule starts bonded to Hf140, 1.45 eV under the separated parts, so the barrier from the start includes freeing it from there.", "HSE06": 1.61, "HISS": 1.61, "r²SCAN": 1.53, "r²SCAN+rVV10": 1.56, "RPBE": 1.62}, {"member": "H₂S", "note": "The step is Si–Si + H₂S → Si–SH + H–Si. In HSE06 and r²SCAN the program warned that an end may lie above its minimum, which would make the barrier from it too low. In HSE06 the path passes a well of at least 0.81 eV, so it is more than one step, and only one of its tops was climbed. In HSE06 the path dips at least 0.75 eV under its end on that side of the top, so the barrier from that dip is higher. In r²SCAN the path passes a well of at least 1.08 eV, so it is more than one step, and only one of its tops was climbed. In r²SCAN the path dips at least 0.80 eV under its end on that side of the top, so the barrier from that dip is higher.", "HSE06": 1.46, "HISS": 1.47, "r²SCAN": 1.44, "r²SCAN+rVV10": 1.47, "RPBE": 1.6}, {"member": "NH₃", "note": "The step is Si–Si + NH₃ → Si–NH₂ + H–Si. In HSE06 the molecule starts bonded to Hf140, 1.68 eV under the separated parts, so the barrier from the start includes freeing it from there.", "HSE06": 2.46, "HISS": 2.48, "r²SCAN": 2.4, "r²SCAN+rVV10": 2.42, "RPBE": 2.55}], "agreement": {"margin": 0.05, "all methods": {"on_each_member's_sign": {"agree": 6, "disagree": 0}, "on_each_pair's_order": {"agree": 13, "disagree": 0, "too_close_to_tell": 2}}, "HISS against HSE06": {"on_each_member's_sign": {"agree": 6, "disagree": 0}, "on_each_pair's_order": {"agree": 14, "disagree": 0, "too_close_to_tell": 1}, "mean_difference": 0.00333, "mean_absolute_difference_as_percent_of_the_mean_size": 3.2, "mean_absolute_difference_in_changes_between_members_as_percent_of_their_mean_size": 5.7}, "r²SCAN against HSE06": {"on_each_member's_sign": {"agree": 6, "disagree": 0}, "on_each_pair's_order": {"agree": 14, "disagree": 0, "too_close_to_tell": 1}, "mean_difference": -0.00833, "mean_absolute_difference_as_percent_of_the_mean_size": 6.0, "mean_absolute_difference_in_changes_between_members_as_percent_of_their_mean_size": 9.0}, "r²SCAN+rVV10 against HSE06": {"on_each_member's_sign": {"agree": 5, "disagree": 0}, "on_each_pair's_order": {"agree": 10, "disagree": 0}, "mean_difference": -0.012, "mean_absolute_difference_as_percent_of_the_mean_size": 3.6, "mean_absolute_difference_in_changes_between_members_as_percent_of_their_mean_size": 5.1}, "RPBE against HSE06": {"on_each_member's_sign": {"agree": 5, "disagree": 0}, "on_each_pair's_order": {"agree": 9, "disagree": 0, "too_close_to_tell": 1}, "mean_difference": 0.076, "mean_absolute_difference_as_percent_of_the_mean_size": 7.7, "mean_absolute_difference_in_changes_between_members_as_percent_of_their_mean_size": 10.3}}}, {"quantity": "the top's height over the separated reactants, with the site neutral, any molecule in the gas and any carrier at the band edge of Si₀.₇₅Ge₀.₂₅, in eV", "methods_and_checks": ["Plane-wave PAW DFT, with waves that fade out about a cutoff of 510 eV and end at 561, the one k-point (¼, ¼, ¼) and 0.01 eV of Gaussian smearing. A learned potential proposed each route, and r²SCAN and HSE06 each relaxed its ends and its elastic band, unless a member's note says otherwise. The other hybrids are single points on HSE06's path, and the other functionals on r²SCAN's. Each member has its own lowest route, so the partner atoms can differ, as well as what the series changes. A route has a start and an end. Each is this route's own local minimum, with the reactants or the products side by side, and their lowest form can lie well under it. A site alone was relaxed once from the clean stack's structure, with no search for lower forms. Against 10 measured activation energies of H₂'s reaction with dangling bonds and of the H's loss, with zero-point terms, HSE06 was 0.35 eV off on average (16% of their size). That missed our marks, but beat predicting no change between like cases. The others' mean misses were: HISS 0.36 eV (17%), r²SCAN 0.39 eV (18%). At the Si and Ge of a channel, its barriers counted from H₂ in the gas were on average 0.33 eV too low (21%), and its energies to free an H atom 0.48 eV too high (18%). Some of the measured barriers count from H₂ dissolved in the oxide, which could move that first error by 0.1 eV (6%) either way. Those are all in Si, SiGe, SiC or SiO₂, and no other material's, passivant's or step's energy was checked."], "members": [{"member": "HF", "note": "The step is Si–Si + HF → Si–F + H–Si.", "HSE06": 1.68, "HISS": 1.73, "r²SCAN": 1.26, "r²SCAN+rVV10": 1.09, "RPBE": 1.88}, {"member": "H₂", "note": "The step is Si–Si + H₂ → Si–H + H–Si.", "HSE06": 2.21, "HISS": 2.31, "r²SCAN": 2.11, "r²SCAN+rVV10": 2.02, "RPBE": 2.43}, {"member": "H₂O", "note": "The step is Si–Si + H₂O → Si–OH + H–Si. In HSE06 the molecule starts bonded to Hf140, 1.45 eV under the separated parts, so the barrier from the start includes freeing it from there.", "HSE06": 1.85, "HISS": 1.95, "r²SCAN": 1.56, "r²SCAN+rVV10": 1.37, "RPBE": 2.13}, {"member": "H₂S", "note": "The step is Si–Si + H₂S → Si–SH + H–Si. In HSE06 and r²SCAN the program warned that an end may lie above its minimum, which would make the barrier from it too low. In HSE06 the path passes a well of at least 0.81 eV, so it is more than one step, and only one of its tops was climbed. In HSE06 the path dips at least 0.75 eV under its end on that side of the top, so the barrier from that dip is higher. In r²SCAN the path passes a well of at least 1.08 eV, so it is more than one step, and only one of its tops was climbed. In r²SCAN the path dips at least 0.80 eV under its end on that side of the top, so the barrier from that dip is higher.", "HSE06": 1.29, "HISS": 1.37, "r²SCAN": 0.72, "r²SCAN+rVV10": 0.36, "RPBE": 1.42}, {"member": "NH₃", "note": "The step is Si–Si + NH₃ → Si–NH₂ + H–Si. In HSE06 the molecule starts bonded to Hf140, 1.68 eV under the separated parts, so the barrier from the start includes freeing it from there.", "HSE06": 2.14, "HISS": 2.23, "r²SCAN": 1.88, "r²SCAN+rVV10": 1.64, "RPBE": 2.53}], "agreement": {"margin": 0.05, "all methods": {"on_each_member's_sign": {"agree": 5, "disagree": 0}, "on_each_pair's_order": {"agree": 9, "disagree": 1}}, "HISS against HSE06": {"on_each_member's_sign": {"agree": 5, "disagree": 0}, "on_each_pair's_order": {"agree": 10, "disagree": 0}, "mean_difference": 0.084, "mean_absolute_difference_as_percent_of_the_mean_size": 4.6, "mean_absolute_difference_in_changes_between_members_as_percent_of_their_mean_size": 5.2}, "r²SCAN against HSE06": {"on_each_member's_sign": {"agree": 5, "disagree": 0}, "on_each_pair's_order": {"agree": 10, "disagree": 0}, "mean_difference": -0.328, "mean_absolute_difference_as_percent_of_the_mean_size": 17.9, "mean_absolute_difference_in_changes_between_members_as_percent_of_their_mean_size": 47.8}, "r²SCAN+rVV10 against HSE06": {"on_each_member's_sign": {"agree": 5, "disagree": 0}, "on_each_pair's_order": {"agree": 10, "disagree": 0}, "mean_difference": -0.538, "mean_absolute_difference_as_percent_of_the_mean_size": 29.3, "mean_absolute_difference_in_changes_between_members_as_percent_of_their_mean_size": 69.1}, "RPBE against HSE06": {"on_each_member's_sign": {"agree": 5, "disagree": 0}, "on_each_pair's_order": {"agree": 9, "disagree": 1}, "mean_difference": 0.244, "mean_absolute_difference_as_percent_of_the_mean_size": 13.3, "mean_absolute_difference_in_changes_between_members_as_percent_of_their_mean_size": 26.1}}}]}